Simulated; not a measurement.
{"formula": "RbLiCuBr4", "space_group": "P-1", "property": "orbital make-up of the electronic states", "method": {"name": "r²SCAN+U+rVV10 (U = 3 eV on Cu), with Löwdin's projections of the states", "program": "our DFT code", "known_error": "In our tests on eleven compounds of Cr to Ni, VASP's U, which acts on other orbitals than our DFT code's, gave the d states 1 to 9 points more of the valence edge, in one made the lowest empty state another band's, and moved the d states' centre up by up to 0.4 eV and the anion's p down by up to 0.6 in the five where those were compared, while another choice of orbitals often changes a share by 10 to 60% of itself."}, "notes": ["Our DFT code projects the states on free atoms' orbitals, made orthogonal by Löwdin's method, and our own script averages over energy, so counts and shares are approximate.", "A shell's centre is the mean energy of the middle 80% of its filled states, over all its element's atoms, and its marks are the means around their 10% and 90% points. Its count includes its share of the bonds, so a formally empty shell has one too.", "Energies are from the valence-band top, and states are counted down to −12 eV, or −17 for Rb 4p and Br 4p. A shell may have gaps between its marks, so its centre is a mean and needn't be a level. Weight in a distant band can pull a mark far out, and the centre too.", "The U lowers the filled states of the shell that it acts on and raises the empty ones, so these figures depend on its size.", "The shares of the highest filled and the lowest empty state are means over any states that are degenerate with them. Those within 0.3 eV can differ, since a flatter band nearby can outweigh that state.", "The rest of the states lies in shells that aren't named, such as most elements' outer s, or in no orbital, as between the atoms. Most metals' empty p shells aren't projected on, so their neighbours' counts and shares take in part of that weight.", "These states are calculated without spin–orbit coupling, which would split Br 4p and Rb 4p.", "The remaining notes are on the crystal's structure and ground state.", "In our tests on five chlorides and bromides, the gap in r²SCAN with a U was up to 1.5 eV too narrow.", "r²SCAN+U+rVV10 can choose the wrong magnetic order, or give one to a crystal that really has none.", "With a U, an order of the d orbitals can distort a crystal far more than it really does."], "caution": "The crystal's structure or ground state is in some doubt; see the notes after the results.", "values": {"filled_shells": {"Rb 4p": {"electrons_per_atom": 6.0, "centre_eV": -9.44, "lower_mark_eV": -9.5, "upper_mark_eV": -9.4}, "Cu 3d": {"electrons_per_atom": 9.5, "centre_eV": -3.27, "lower_mark_eV": -4.3, "upper_mark_eV": -1.2}, "Br 4p": {"electrons_per_atom": 5.6, "centre_eV": -1.45, "lower_mark_eV": -3.3, "upper_mark_eV": -0.3}}, "shares_within_0.3_eV_of_the_valence_band_top_percent": {"Br 4p": 88, "Cu 3d": 11, "the rest": 1}, "shares_within_0.3_eV_of_the_conduction_band_bottom_percent": {"Br 4p": 54, "Cu 3d": 43, "the rest": 3}, "shares_of_the_highest_filled_state_percent": {"Br 4p": 87, "Cu 3d": 13, "the rest": 1}, "shares_of_the_lowest_empty_state_percent": {"Br 4p": 51, "Cu 3d": 46, "the rest": 3}}, "structure": {"cell": {"a": 6.549, "b": 7.574, "c": 8.818, "alpha": 105.4, "beta": 104.5, "gamma": 95.51}, "sites": [["Rb", "2i", 0.2028, 0.1806, 0.3634], ["Li", "2i", 0.1992, 0.3614, 0.8641], ["Cu", "2i", 0.3438, 0.6913, 0.2163], ["Br", "2i", 0.0808, 0.7773, 0.0237], ["Br", "2i", 0.1273, 0.6388, 0.3861], ["Br", "2i", 0.3587, 0.0722, 0.7372], ["Br", "2i", 0.4816, 0.5706, 0.8001]], "relaxed_in": "r²SCAN+U+rVV10 (U = 3 eV on Cu)", "starting_structure": "a calculated one from the Alexandria database"}, "ground_state": {"method": "r²SCAN+U+rVV10", "program": "our DFT code", "energy_above_hull_meV_per_atom": 41, "magnetic_order": "antiferromagnetic"}, "notes_on_the_results": {"notes": ["The highest energy at which Rb 4p holds most of the states is −9.38 eV, and the next band begins 4.60 eV above that.", "The remaining notes are on the crystal's structure and ground state.", "The crystal's relaxation began in space group P2_1/m with 14 atoms in the primitive cell, and didn't keep that symmetry.", "The electrons with a U may settle in several states, and this is the lowest that a search found in this cell."]}, "run_times": {"this_property": ["Our DFT code, r²SCAN+U+rVV10 single point with density of states (28 atoms, 60 k-points, 288-point k-mesh for the density of states, spin-polarised): 14 min on 16 vCPUs (Intel Xeon)."]}}